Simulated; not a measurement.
{"material": "amorphous Ta₅₅Hf₂₇Zr₁₀Nb₈ oxide", "family": "optical oxide films and glasses", "design": {"base": "Ta", "second": "Hf", "second_percent": 27, "third": "Nb", "third_percent": 8, "fourth": "Zr", "fourth_percent": 10}, "nominal_atomic_percent": {"Hf": 8.14, "Nb": 2.41, "O": 69.83, "Ta": 16.59, "Zr": 3.02}, "method": "One cell of this glass, which learned potentials quenched from the melt and DFT then relaxed. One cell's values scatter about the glass's. Springs kept the hot anions from pairing. So fast a quench leaves more disorder than a real glass has, and the composition may really crystallise or unmix. VASP then calculated the cells in r²SCAN+rVV10 at one k-point, without spin. A cell counts as relaxed if no force is over 0.15 eV/Å. A learned potential proposes how the ions follow a strain or a field, and directions in which it slides are pinned. That can leave one cell's modulus a fifth too high. The moduli are Voigt's averages, an upper bound. Neighbours are counted within 1.32 times the cation's usual distance to its three nearest anions, and their means are over the cations. The mean bond length averages each kind of bond's median. The formation energy is from the elements' crystals and molecules, whose runs had their own cutoff and k-meshes, with no correction. The electrons' responses are plain r²SCAN's. The spectrum is of independent electrons on a finer mesh, with the empty bands raised by HSE06's shift. Tauc's line is fitted where α is 30,000 to 200,000 per cm, and no gap is given where it ends well below the cells' lowest transitions. The index is at 633 nm, from ε∞ in a finite field, with that spectrum's dispersion.", "check_against_measurements": {"summary": "Against measurements on dense films and bulk glasses of oxides and oxynitrides, this method's mean error, and its root-mean-square error in a change, were: density 1% low and 5% (45 cases); Young's modulus 18% low and 21% (29 cases); index 1% high and 3% (34 cases); dielectric constant κ 3% low and 37% (76 cases); Tauc gap 13% low and 23% (31 cases, and 1 with no value). Over amorphous materials of all sorts, they were 1% high and 2% for 50 bond lengths, and 1% high and 13% for 53 coordination numbers. No formation energy or thermal conductivity was compared.", "properties": {"density": {"bar": "met", "least_change_taken_as_resolved": "12%"}, "Young's modulus": {"bar": "missed, with an error in a change of 21% (23% among films), against a bar of 11% and 64% for predicting no change", "least_change_taken_as_resolved": "26%"}, "refractive index": {"bar": "missed, with an error in a change of 4.1% among films, against a bar of 3.5% and 19% for predicting no change", "least_change_taken_as_resolved": "7%"}, "dielectric constant κ": {"bar": "missed, with an error in a change of 37% (45% among films), against a bar of 15% and 90% for predicting no change", "least_change_taken_as_resolved": "57%"}, "Tauc gap": {"bar": "missed, with an error in a change of 23%, against a bar of 9% and 39% for predicting no change", "least_change_taken_as_resolved": "26%"}, "mean bond length": {"bar": "missed, with an error in a change of 2.7% among films, against a bar of 2% and 22% for predicting no change", "least_change_taken_as_resolved": "4%"}, "mean coordination number": {"bar": "missed, with an error in a change of 13% (15% among films), against a bar of 10% and 69% for predicting no change", "least_change_taken_as_resolved": "17%"}}}, "atoms_in_the_cell": {"Hf": 8, "Nb": 2, "O": 67, "Ta": 16, "Zr": 3}, "density_g_per_cm3": 7.48, "youngs_modulus_gpa": 102.836, "mean_coordination": 5.931, "mean_bond_length_angstrom": 2.019, "formation_energy_ev_per_atom": -3.25, "bulk_modulus_gpa": 84.471, "shear_modulus_gpa": 39.641, "failures": [], "structure_from_the_learned_potential": {"cubic_cell_side_angstrom": 10.939, "positions_angstrom": {"Hf": [[4.8, 0.016, 2.924], [9.362, 1.128, 1.315], [7.209, 8.915, 2.084], [8.263, 9.947, 9.025], [0.397, 9.888, 10.64], [2.978, 3.994, 7.386], [2.785, 4.216, 0.481], [10.032, 7.158, 8.532]], "Nb": [[10.61, 9.083, 5.877], [9.944, 4.679, 0.915]], "O": [[6.281, 3.936, 2.306], [7.993, 2.236, 4.729], [4.633, 3.464, 0.349], [10.2, 2.838, 6.162], [8.234, 7.968, 9.486], [9.488, 10.773, 10.431], [4.871, 1.947, 3.643], [8.249, 5.781, 8.025], [6.136, 8.002, 3.622], [6.463, 2.104, 9.716], [2.304, 10.619, 10.546], [1.742, 9.013, 5.773], [2.077, 2.717, 1.997], [6.842, 7.231, 0.817], [9.858, 2.793, 8.68], [3.491, 4.485, 2.77], [3.104, 4.848, 9.321], [4.132, 10.012, 4.662], [5.242, 4.37, 7.344], [9.435, 6.01, 10.541], [8.649, 4.825, 5.664], [3.369, 6.178, 0.547], [7.537, 3.47, 7.509], [4.47, 8.512, 10.229], [8.792, 7.763, 2.484], [2.952, 0.276, 7.032], [3.414, 3.733, 5.231], [1.584, 2.519, 7.723], [2.605, 7.383, 8.634], [7.474, 4.507, 10.845], [10.457, 7.825, 4.515], [4.023, 2.435, 8.277], [0.289, 0.114, 6.241], [1.714, 1.821, 4.629], [9.376, 8.906, 7.497], [4.157, 8.554, 7.066], [10.803, 5.299, 8.089], [6.035, 1.202, 6.742], [0.183, 8.259, 9.667], [0.461, 10.087, 3.935], [2.357, 2.28, 10.449], [2.704, 0.132, 2.788], [8.825, 0.516, 7.6], [4.403, 0.714, 0.906], [9.781, 2.949, 0.407], [0.398, 8.753, 1.394], [8.988, 10.254, 2.206], [5.714, 6.208, 9.379], [0.654, 0.395, 8.861], [9.957, 2.018, 3.048], [7.089, 9.929, 0.16], [9.026, 9.981, 5.054], [6.303, 10.071, 8.805], [3.643, 7.18, 5.098], [6.329, 9.69, 6.031], [4.253, 0.194, 9.216], [0.424, 7.567, 7.008], [6.303, 6.987, 6.308], [9.172, 4.563, 2.67], [0.474, 0.59, 1.137], [5.156, 9.432, 1.634], [6.118, 4.695, 4.889], [0.402, 4.22, 4.217], [0.821, 4.865, 0.926], [7.423, 1.664, 1.275], [6.728, 10.649, 3.465], [2.213, 5.625, 6.634]], "Ta": [[9.428, 3.368, 4.212], [2.53, 1.085, 8.818], [5.032, 3.795, 3.655], [5.225, 8.201, 5.19], [2.328, 0.998, 1.107], [7.411, 6.414, 10.274], [6.865, 5.25, 6.529], [9.493, 4.183, 7.487], [5.236, 10.137, 10.696], [3.895, 6.689, 9.809], [6.442, 3.095, 0.541], [2.451, 7.47, 6.713], [10.517, 1.351, 7.514], [5.931, 2.577, 8.008], [2.023, 3.445, 3.891], [10.241, 8.923, 2.867]], "Zr": [[2.102, 10.802, 4.873], [4.852, 10.392, 7.324], [7.547, 0.263, 5.222]]}}, "structure_relaxed_by_dft": {"cubic_cell_side_angstrom": 10.913, "positions_angstrom": {"Hf": [[4.809, 0.018, 2.93], [9.342, 1.122, 1.295], [7.206, 8.896, 2.068], [8.245, 9.93, 8.989], [0.409, 9.882, 10.604], [2.951, 3.978, 7.37], [2.76, 4.228, 0.466], [10.019, 7.134, 8.527]], "Nb": [[10.586, 9.038, 5.855], [9.903, 4.67, 0.917]], "O": [[6.264, 3.933, 2.308], [7.969, 2.223, 4.74], [4.61, 3.479, 0.356], [10.187, 2.829, 6.146], [8.22, 7.96, 9.466], [9.474, 10.763, 10.386], [4.854, 1.943, 3.644], [8.24, 5.786, 8.016], [6.119, 7.984, 3.598], [6.435, 2.086, 9.704], [2.323, 10.604, 10.52], [1.741, 9.013, 5.797], [2.082, 2.722, 1.998], [6.82, 7.219, 0.803], [9.811, 2.755, 8.663], [3.48, 4.499, 2.771], [3.08, 4.832, 9.297], [4.142, 9.985, 4.672], [5.206, 4.356, 7.316], [9.416, 6.004, 10.508], [8.631, 4.807, 5.667], [3.352, 6.181, 0.546], [7.504, 3.486, 7.528], [4.465, 8.494, 10.186], [8.773, 7.729, 2.481], [2.944, 0.283, 7.012], [3.413, 3.728, 5.224], [1.552, 2.498, 7.699], [2.583, 7.355, 8.607], [7.476, 4.492, 10.836], [10.475, 7.775, 4.492], [3.991, 2.432, 8.274], [0.268, 0.102, 6.207], [1.692, 1.84, 4.618], [9.365, 8.883, 7.482], [4.147, 8.519, 7.053], [10.787, 5.26, 8.112], [5.998, 1.208, 6.714], [0.205, 8.242, 9.645], [0.486, 10.048, 3.913], [2.337, 2.284, 10.423], [2.716, 0.149, 2.799], [8.778, 0.512, 7.522], [4.408, 0.736, 0.908], [9.771, 2.941, 0.394], [0.408, 8.739, 1.38], [8.972, 10.23, 2.198], [5.698, 6.169, 9.331], [0.657, 0.371, 8.827], [9.937, 2.008, 3.038], [7.097, 9.916, 0.15], [9.024, 9.91, 4.989], [6.286, 10.039, 8.774], [3.625, 7.155, 5.074], [6.329, 9.659, 6.02], [4.254, 0.204, 9.187], [0.412, 7.509, 6.973], [6.304, 6.994, 6.313], [9.117, 4.543, 2.664], [0.481, 0.59, 1.136], [5.155, 9.418, 1.622], [6.109, 4.714, 4.881], [0.383, 4.241, 4.209], [0.805, 4.859, 0.962], [7.401, 1.658, 1.299], [6.728, 10.631, 3.466], [2.178, 5.591, 6.604]], "Ta": [[9.405, 3.362, 4.202], [2.522, 1.075, 8.811], [5.016, 3.796, 3.664], [5.217, 8.168, 5.174], [2.339, 1.009, 1.117], [7.394, 6.397, 10.231], [6.842, 5.245, 6.53], [9.46, 4.168, 7.483], [5.235, 10.119, 10.663], [3.888, 6.678, 9.78], [6.419, 3.083, 0.552], [2.429, 7.438, 6.689], [10.498, 1.347, 7.483], [5.897, 2.57, 7.994], [2.011, 3.468, 3.879], [10.228, 8.894, 2.857]], "Zr": [[2.098, 10.796, 4.868], [4.84, 10.358, 7.29], [7.558, 0.248, 5.24]]}}, "run_times": ["melt and quench on the learned potential PET-MAD-S 1.6 (with VASP's single points, to correct its pressure), 6 runs (96 to 103 atoms): 5,649 to 7,547 s each on 4 vCPUs (AMD EPYC).", "r²SCAN+rVV10 relaxation in VASP, 6 runs (96 to 103 atoms): 512 to 1,317 s each on 16 vCPUs (AMD EPYC, Intel Xeon).", "r²SCAN response to a field in VASP, 4 runs (96 to 103 atoms): 1,163 to 2,489 s each on 16 vCPUs (AMD EPYC, Intel Xeon).", "r²SCAN+rVV10 force constants in VASP, 4 runs (96 to 103 atoms): 473 to 1,091 s each on 16 vCPUs (AMD EPYC, Intel Xeon).", "r²SCAN+rVV10 elastic constants in VASP, 6 runs (96 to 103 atoms): 1,268 to 1,476 s each on 16 vCPUs (AMD EPYC, Intel Xeon).", "HSE06 levels in VASP, 4 runs (96 to 103 atoms): 218 to 370 s each on 16 vCPUs (AMD EPYC, Intel Xeon).", "r²SCAN optical spectrum in VASP, 4 runs (96 to 103 atoms): 590 to 876 s each on 16 vCPUs (AMD EPYC, Intel Xeon)."]}